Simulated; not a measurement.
{"material": "amorphous SiO₂/largely crystalline HfO₂ with an oxide layer of 75% Be and 25% Sc", "family": "dipole layers between amorphous silica and largely crystalline hafnia", "design": {"dopant": "Sc", "codopant": "Be", "share": 75}, "added_cations_1e14_per_cm2": {"Be": 5.44, "Sc": 1.81}, "method": "Learned potentials made this structure. NEP89 quenched the two films, and PET-MAD relaxed them, and then, with every mass set to 25 u, melted the middle of the stack at 5000 K, held it at 3200 K for 4.5 ps, cooled it to 1400 K in 9 ps and then to 100 K, and relaxed it. r²SCAN at 500 eV (PAW, Γ point, dipole correction) then relaxed it for up to 12 steps, towards 0.12 eV/Å. Atoms tagged 0 stayed where the potentials put them, and those tagged 2 moved as one body. The undoped stacks' and crystalline oxides' values were calculated beforehand in the DFT code, with the same PAW files. A threshold shift is the vacuum step of a blank, which is the same stack with a layer of HfO₂, less this stack's.", "check_against_measurements": "This method missed its check: for six elements, differences between mean shifts were 0.32 V off, where 0.25 was allowed and predicting no change gives 0.44. That supports a large change's direction, and not its size. The other quantities are unchecked. No measured shift was compared for Be. Measured with Sc alone, in other stacks: −0.05 V for a whole film of its oxide, with fixed charge taken out (Adachi et al., ECS Transactions 11(4), 157, 2007).", "limits": "There is no silicon channel, gate metal or fixed charge, and the layer was put at the interface by hand. The potentials have no explicit long-range electrostatics. PET-MAD's energies favour large dipoles more than r²SCAN's do, so it probably exaggerates differences between layers. The slab's free faces can set its gap. The melt's height is fixed by an assumed volume for each oxide, which the added thickness mostly repeats.", "note": "This is one small glass. Its step scatters from glass to glass by 0.6 to 1.2 V, depending on the layer, so only the mean of many is a prediction. A state's shares are as the DFT code divides it among the atoms, and another division would give other shares.", "zero_of_the_shifts": "The blank only adds HfO₂ to HfO₂, which should shift nothing, yet its vacuum step lies 0.26 ± 0.05 V from that of the stack with no layer, for an unknown cause. So the zero of these shifts is unsure by about that much, and those from the blank were mostly more negative than the measured ones.", "threshold_shift_of_all_cells_V": {"mean": 0.051, "standard_error": 0.065, "cells": 128, "mean_from_the_stack_with_no_layer": 0.316}, "r2SCAN": {"vacuum_step_hafnia_less_silica_eV": -1.418, "slab_gap_eV": 4.116, "highest_filled_state_shares": {"O": 0.95, "Si": 0.0, "Hf": 0.02, "Be": 0.02, "Sc": 0.01}, "lowest_empty_state_shares": {"O": 0.39, "Si": 0.0, "Hf": 0.61, "Be": 0.0, "Sc": 0.0}, "threshold_shift_V": 0.273, "largest_force_left_eV_per_angstrom": 0.098, "dopants": {"Be": {"effective_coordination_number": 3.01, "oxygen_bond_angstrom": 1.564, "share_of_its_oxygens_on_Si": 0.5, "share_of_its_oxygens_on_Hf": 0.56}, "Sc": {"effective_coordination_number": 4.52, "oxygen_bond_angstrom": 2.072, "share_of_its_oxygens_on_Si": 0.4, "share_of_its_oxygens_on_Hf": 0.7}}, "Si_O_Si_bridges": 42, "oxygens_on_one_Si": 12, "O_O_bonds": 0}, "structure_from_the_learned_potentials": {"cell_angstrom": [10.5, 10.5, 28.0], "elements": "O O O O O O O O O Si O O Si Si O Si Si Si O O O O O O O Si O O O O O Si O O O O O O O O O O Si Si Si O Si O O O Si O O O Si Si O O Si Si Si O Si O Si Si O O Si O Si Si O Hf O O Hf Hf Hf O O Hf Hf O O O O Hf O O O O Hf Hf Hf Hf Hf O O O O Hf Hf O O O Hf O Hf O O O Hf Hf O O Hf O O Hf O Hf O O O Hf Hf O O O O O O Hf O O O O O O O O O O O Be Be Sc Be O Be Be O O O O O O Be Sc O", "tags": "01101110110101000101001000100111001000011100110111111101000100000100111121112212122111121122111111222112222212221121222222121221111122122212111111111111111111111", "positions_angstrom": [[2.528, 2.356, 7.86], [1.954, 0.262, 12.172], [1.414, 2.118, 10.165], [9.384, 2.866, 5.587], [4.994, 4.25, 12.961], [0.519, 5.969, 11.902], [0.389, 2.448, 12.464], [5.701, 1.542, 8.245], [4.573, 2.714, 10.709], [2.384, 8.48, 9.706], [9.777, 0.232, 5.856], [2.359, 7.608, 11.042], [1.121, 2.605, 8.634], [3.923, 3.706, 11.854], [4.651, 5.591, 5.317], [5.046, 5.304, 8.471], [5.757, 1.38, 6.632], [9.992, 9.706, 9.83], [10.267, 6.33, 7.672], [9.058, 4.33, 12.47], [6.161, 8.542, 7.974], [0.676, 4.146, 8.477], [4.796, 9.457, 12.983], [8.3, 8.687, 6.305], [2.06, 7.514, 8.458], [2.782, 2.344, 6.241], [2.859, 2.675, 12.524], [6.246, 7.569, 5.531], [6.214, 5.723, 7.439], [9.25, 8.422, 10.504], [1.123, 9.55, 9.794], [9.473, 5.602, 11.55], [2.756, 3.814, 5.553], [6.211, 10.37, 6.158], [7.158, 2.107, 10.248], [10.495, 1.789, 7.792], [9.468, 9.701, 8.311], [2.093, 6.323, 6.148], [4.251, 1.66, 6.019], [3.949, 9.012, 9.522], [3.027, 5.033, 11.44], [3.288, 0.823, 14.682], [6.706, 8.83, 6.477], [8.045, 3.649, 6.173], [1.678, 1.788, 11.769], [2.544, 6.902, 13.421], [3.29, 5.213, 6.136], [7.544, 9.39, 12.336], [4.43, 3.191, 15.286], [4.765, 6.599, 9.375], [5.106, 4.535, 14.572], [5.802, 4.094, 9.166], [6.668, 0.08, 14.522], [6.491, 8.118, 10.457], [1.117, 7.121, 7.186], [9.506, 2.908, 13.079], [1.428, 1.684, 5.592], [7.371, 4.934, 5.345], [9.78, 4.975, 8.438], [2.134, 6.316, 11.99], [6.162, 5.963, 5.834], [6.855, 2.518, 6.196], [9.676, 9.382, 6.74], [8.59, 4.231, 7.613], [10.389, 1.69, 6.16], [5.332, 8.122, 9.311], [3.717, 4.89, 7.666], [0.492, 8.458, 6.495], [6.276, 9.301, 13.571], [9.302, 5.274, 9.963], [5.792, 2.54, 9.583], [7.865, 8.121, 11.29], [3.553, 9.018, 22.683], [3.338, 4.194, 16.92], [9.192, 0.159, 16.766], [5.353, 4.713, 17.327], [1.804, 2.618, 22.253], [1.805, 7.867, 22.25], [0.201, 3.82, 16.462], [7.056, 6.577, 22.619], [1.845, 0.16, 17.013], [3.553, 5.203, 21.152], [5.304, 7.866, 22.251], [10.158, 7.87, 18.217], [8.405, 1.752, 12.597], [6.951, 2.127, 15.829], [7.163, 5.349, 19.091], [0.058, 10.453, 21.152], [1.971, 3.193, 15.564], [9.454, 8.144, 15.453], [0.052, 3.768, 22.676], [5.303, 9.333, 20.863], [1.925, 1.375, 18.561], [5.345, 1.33, 18.558], [5.448, 6.394, 18.459], [0.283, 9.25, 16.818], [7.248, 3.834, 16.87], [7.056, 0.132, 19.025], [0.055, 6.579, 22.619], [3.555, 1.328, 22.625], [1.805, 4.082, 20.861], [3.634, 9.401, 16.993], [2.871, 9.754, 13.71], [8.806, 9.337, 20.859], [1.806, 1.355, 20.671], [8.807, 6.608, 20.665], [8.804, 2.616, 22.246], [0.055, 9.02, 22.677], [8.693, 1.221, 18.499], [7.051, 3.766, 22.672], [5.301, 1.354, 20.665], [7.055, 1.327, 22.616], [8.809, 6.425, 18.464], [1.585, 6.571, 18.501], [5.304, 6.605, 20.668], [4.647, 8.094, 18.011], [5.302, 2.616, 22.246], [8.804, 4.085, 20.858], [8.81, 1.357, 20.663], [0.054, 5.202, 21.151], [1.807, 6.604, 20.668], [7.054, 10.45, 21.15], [0.051, 0.386, 19.011], [3.554, 3.769, 22.679], [1.093, 9.275, 14.848], [7.053, 5.202, 21.151], [3.554, 10.451, 21.156], [9.1, 2.839, 17.347], [6.608, 7.904, 14.281], [3.422, 5.569, 18.811], [1.997, 8.219, 17.51], [5.136, 0.363, 16.782], [1.807, 9.331, 20.859], [8.806, 7.869, 22.247], [6.872, 2.617, 18.474], [3.554, 6.577, 22.623], [0.054, 1.327, 22.623], [5.302, 4.083, 20.856], [3.609, 0.116, 19.028], [7.055, 9.018, 22.676], [3.712, 2.572, 18.11], [4.045, 5.639, 15.192], [7.178, 7.171, 17.361], [8.925, 5.272, 16.672], [8.324, 6.714, 11.986], [8.276, 1.574, 10.986], [3.423, 6.974, 14.671], [8.527, 1.02, 15.071], [3.095, 2.331, 14.859], [9.486, 10.268, 13.752], [10.144, 9.051, 14.381], [8.841, 0.1, 12.442], [10.496, 5.396, 19.052], [1.567, 5.405, 16.848], [6.64, 4.873, 15.047], [9.356, 0.391, 10.804], [9.588, 2.889, 14.708], [3.642, 8.427, 15.246], [5.927, 0.961, 15.591], [7.796, 6.941, 15.476], [1.112, 3.058, 18.011]]}, "structure_after_r2SCAN": {"cell_angstrom": [10.5, 10.5, 28.0], "elements": "O O O O O O O O O Si O O Si Si O Si Si Si O O O O O O O Si O O O O O Si O O O O O O O O O O Si Si Si O Si O O O Si O O O Si Si O O Si Si Si O Si O Si Si O O Si O Si Si O Hf O O Hf Hf Hf O O Hf Hf O O O O Hf O O O O Hf Hf Hf Hf Hf O O O O Hf Hf O O O Hf O Hf O O O Hf Hf O O Hf O O Hf O Hf O O O Hf Hf O O O O O O Hf O O O O O O O O O O O Be Be Sc Be O Be Be O O O O O O Be Sc O", "tags": "01101110110101000101001000100111001000011100110111111101000100000100111121112212122111121122111111222112222212221121222222121221111122122212111111111111111111111", "positions_angstrom": [[2.528, 2.356, 7.86], [2.045, 0.118, 12.01], [1.412, 2.092, 10.147], [9.384, 2.866, 5.587], [4.997, 4.168, 12.818], [0.555, 5.779, 11.778], [0.378, 2.181, 12.438], [5.701, 1.542, 8.245], [4.58, 2.546, 10.665], [2.41, 8.43, 9.73], [9.777, 0.232, 5.856], [2.37, 7.524, 11.058], [1.121, 2.605, 8.634], [3.92, 3.577, 11.754], [4.651, 5.591, 5.317], [5.046, 5.304, 8.471], [5.757, 1.38, 6.632], [10.01, 9.59, 9.809], [10.267, 6.33, 7.672], [9.114, 4.132, 12.412], [6.161, 8.542, 7.974], [0.676, 4.146, 8.477], [4.817, 9.136, 12.734], [8.3, 8.687, 6.305], [2.06, 7.514, 8.458], [2.782, 2.344, 6.241], [2.857, 2.57, 12.499], [6.246, 7.569, 5.531], [6.214, 5.723, 7.439], [9.311, 8.254, 10.426], [1.134, 9.481, 9.791], [9.502, 5.431, 11.519], [2.756, 3.814, 5.553], [6.211, 10.37, 6.158], [7.222, 2.12, 10.2], [10.495, 1.789, 7.792], [9.468, 9.701, 8.311], [2.093, 6.323, 6.148], [4.251, 1.66, 6.019], [3.971, 8.982, 9.558], [3.026, 4.854, 11.211], [3.401, 0.555, 14.436], [6.706, 8.83, 6.477], [8.045, 3.649, 6.173], [1.704, 1.648, 11.71], [2.593, 6.491, 13.336], [3.29, 5.213, 6.136], [7.556, 9.193, 12.207], [4.428, 2.92, 15.02], [4.706, 6.594, 9.344], [5.15, 4.3, 14.448], [5.763, 4.096, 9.216], [6.656, -0.22, 14.322], [6.568, 7.889, 10.365], [1.117, 7.121, 7.186], [9.494, 2.684, 13.012], [1.428, 1.684, 5.592], [7.371, 4.934, 5.345], [9.78, 4.975, 8.438], [2.165, 6.114, 11.864], [6.162, 5.963, 5.834], [6.855, 2.518, 6.196], [9.676, 9.382, 6.74], [8.59, 4.231, 7.613], [10.389, 1.69, 6.16], [5.344, 8.082, 9.306], [3.717, 4.89, 7.666], [0.492, 8.458, 6.495], [6.271, 9.004, 13.388], [9.241, 5.194, 9.939], [5.822, 2.518, 9.571], [7.928, 7.925, 11.206], [3.597, 8.468, 22.415], [3.335, 3.71, 16.738], [9.21, -0.27, 16.522], [5.383, 4.178, 17.135], [1.848, 2.068, 21.985], [1.849, 7.316, 21.982], [0.23, 3.435, 16.314], [7.1, 6.027, 22.351], [1.908, -0.28, 16.74], [3.597, 4.652, 20.884], [5.348, 7.316, 21.983], [10.222, 7.411, 17.975], [8.37, 1.549, 12.552], [6.915, 1.772, 15.683], [7.23, 4.814, 18.798], [0.102, 9.903, 20.884], [1.969, 2.799, 15.339], [9.502, 7.748, 15.194], [0.096, 3.218, 22.408], [5.347, 8.783, 20.595], [1.975, 0.897, 18.305], [5.408, 0.863, 18.313], [5.483, 5.891, 18.208], [0.331, 8.828, 16.58], [7.308, 3.444, 16.744], [7.097, -0.395, 18.762], [0.099, 6.029, 22.351], [3.6, 0.778, 22.357], [1.849, 3.532, 20.593], [3.692, 8.948, 16.826], [2.917, 9.496, 13.513], [8.851, 8.787, 20.591], [1.85, 0.805, 20.403], [8.852, 6.058, 20.397], [8.848, 2.066, 21.978], [0.099, 8.47, 22.409], [8.722, 0.728, 18.263], [7.096, 3.216, 22.404], [5.345, 0.804, 20.397], [7.1, 0.777, 22.348], [8.858, 5.99, 18.219], [1.617, 6.13, 18.252], [5.348, 6.055, 20.399], [4.665, 7.585, 17.806], [5.347, 2.066, 21.978], [8.848, 3.535, 20.59], [8.854, 0.807, 20.395], [0.098, 4.652, 20.883], [1.851, 6.054, 20.4], [7.099, 9.9, 20.882], [0.106, -0.143, 18.733], [3.598, 3.219, 22.41], [1.133, 8.914, 14.579], [7.097, 4.652, 20.883], [3.598, 9.901, 20.888], [9.159, 2.401, 17.202], [6.619, 7.604, 14.088], [3.452, 5.073, 18.566], [2.031, 7.767, 17.234], [5.166, -0.082, 16.553], [1.851, 8.78, 20.591], [8.85, 7.319, 21.979], [6.943, 2.118, 18.302], [3.598, 6.027, 22.355], [0.099, 0.777, 22.354], [5.346, 3.533, 20.588], [3.649, -0.391, 18.774], [7.099, 8.468, 22.408], [3.763, 2.072, 17.887], [4.162, 5.409, 15.147], [7.204, 6.699, 17.133], [8.997, 4.859, 16.457], [8.399, 6.564, 11.986], [8.248, 1.425, 10.945], [3.495, 6.675, 14.536], [8.51, 0.698, 14.911], [3.113, 2.07, 14.512], [9.511, 9.983, 13.604], [10.17, 8.724, 14.159], [8.82, -0.119, 12.34], [10.532, 4.909, 18.775], [1.608, 4.994, 16.619], [6.708, 4.55, 14.898], [9.321, 0.241, 10.766], [9.553, 2.608, 14.627], [3.716, 8.148, 15.012], [5.891, 0.616, 15.38], [7.812, 6.556, 15.221], [1.239, 2.628, 17.803]]}, "run_times": ["melt and quench of 2 cells with the learned potential PET-MAD, 64 runs (161 atoms): 1,920 to 4,810 s each on 4 vCPUs (AMD EPYC, Intel Xeon).", "r²SCAN relaxation, 128 runs (161 atoms): 111 to 1,269 s each on 16 vCPUs (AMD EPYC, Intel Xeon).", "HSE06 single point, 4 runs (161 atoms): 605 to 812 s each on 16 vCPUs (AMD EPYC, Intel Xeon)."]}